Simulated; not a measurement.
{"formula": "CsKGeS3", "space_group": "C2/m", "property": "refractive index and optical absorption", "method": {"name": "r²SCAN+rVV10 by independent particles, moved to HSE06's gap, without excitons, local fields, phonons or spin–orbit coupling", "program": "dft", "known_error": "In our tests on 54 crystals with direct gaps over 1.2 eV, it missed the refractive index measured below the gap by 3% on average, while Abbe numbers were about a quarter too high, and absorption near the edge was often only half the measured."}, "notes": ["The onsets share the error of HSE06's gap. In our tests on 150 semiconductors to which it gave 1 to 4 eV, HSE06 missed the measured gap by 0.3 eV on average, and was up to about 1 eV too narrow in ionic ones.", "Coordinates of k are in the reciprocal axes of the conventional cell.", "The remaining notes are on the crystal's structure and ground state.", "The gap in r²SCAN+rVV10 is typically 20 to 30% too narrow, by our tests."], "structure": {"cell": {"a": 13.515, "b": 6.918, "c": 9.805, "beta": 127.63}, "sites": [["Cs", "4i", 0.1979, 0, 0.8195], ["K", "4i", 0.4192, 0, 0.6405], ["Ge", "4i", 0.1253, 0, 0.1913], ["S", "4g", 0, 0.2423, 0], ["S", "4i", 0.123, 0, 0.4088], ["S", "4i", 0.3072, 0, 0.2489]], "relaxed_in": "r²SCAN+rVV10", "starting_structure": "a calculated one, made by putting other elements into a structure from the Materials Project or the Crystallography Open Database and relaxing it with the learned potential PET-OMat"}, "values": {"refractive_index_at_long_wavelengths": 1.96, "electronic_permittivity": 3.84, "refractive_index_at_589_nm": 2.02, "refractive_index_at_589_nm_by_polarisation": {"along b": 1.94, "at 11° from a": 2.05, "at 49° from c": 2.07}, "birefringence_at_long_wavelengths": 0.111, "birefringence_at_589_nm": 0.13, "abbe_number": 21, "onset_of_direct_absorption_at_1_per_μm_eV": 3.68, "onset_above_band_gap_eV": 0.33, "onset_of_direct_absorption_at_10_per_μm_eV": 4.33, "direct_absorption_at_589_nm_per_μm": 0, "efficiency_of_an_ideal_solar_cell_0.5_μm_thick_by_direct_absorption_percent": 0.5}, "ground_state": {"method": "r²SCAN+rVV10", "program": "dft", "energy_above_hull_meV_per_atom": 0, "magnetic_order": "none"}, "notes_on_the_results": {"notes": ["Every transition is moved up by 0.78 eV, which makes the least direct gap 3.45 eV, as in HSE06. The band gap in HSE06 is 3.36 eV, and without phonons nothing is absorbed between the two.", "The transition across r²SCAN+rVV10's least direct gap, at the zone-boundary point k = (1, 0, −0.5), is forbidden or nearly so: its Kane energy 2|p|²/m is under 0.01 eV. The first transition at that point whose mean Kane energy is 1 eV or more lies 1.97 eV higher.", "Some polarisation reaches 1 per μm at 3.65 eV, and at 3.92 eV all of them do, a spread of 0.27 eV. The first polarisation lies along b and the last at 18° from a, 90° apart. In between, the strongest absorption falls back to 2.0 per μm, at 3.86 eV.", "Up to 10 eV, the mean ε₂, smoothed by 0.1 eV, has peaks of 3.2 at 5.4 eV, 4.4 at 6.4 eV, 7.7 at 7.4 eV and 5.8 at 8.8 eV."]}, "run_times": {"this_property": ["HSE06 single point with band energies (12 atoms, 36 k-points, bands at 3 k-points): 20 s on 16 vCPUs (AMD EPYC).", "r²SCAN+rVV10 single point with independent-particle optics (12 atoms, 48 k-points, 114 bands, k·p interpolation between the k-points): 71 s on 4 vCPUs (Intel Xeon).", "r²SCAN+rVV10 single point with independent-particle optics (12 atoms, 48 k-points, 1 k-point for the optics, 27 empty bands): 44 s on 4 vCPUs (Intel Xeon).", "Together these used 13 vCPU-minutes."]}}